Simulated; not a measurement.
{"formula": "AcH(CN2)", "space_group": "P2_1/m", "property": "refractive index and optical absorption", "method": {"name": "r²SCAN by independent particles, moved to HSE06's gap, without excitons, local fields, phonons or spin–orbit coupling", "program": "dft", "known_error": "In our tests on 54 crystals with direct gaps over 1.2 eV, it missed the refractive index measured below the gap by 3% on average, while Abbe numbers were about a quarter too high, and absorption near the edge was often only half the measured."}, "notes": ["Local fields, which are strong in a molecule or a molecular ion, would lower the index most along its bonds, and can halve the birefringence.", "Coordinates of k are in the reciprocal axes of the conventional cell.", "The remaining notes are on the crystal's structure and ground state.", "The gap in r²SCAN is typically 20 to 30% too narrow, by our tests."], "values": {"refractive_index_at_long_wavelengths": 2.07, "electronic_permittivity": 4.29, "refractive_index_at_589_nm": 2.13, "refractive_index_at_589_nm_by_polarisation": {"at 45° from c": 1.89, "along b": 1.97, "at 31° from a": 2.48}, "birefringence_at_long_wavelengths": 0.543, "birefringence_at_589_nm": 0.599, "abbe_number": 27, "onset_of_direct_absorption_at_1_per_μm_eV": 4.65, "onset_above_band_gap_eV": 0.09, "onset_of_direct_absorption_at_10_per_μm_eV": 5.14, "direct_absorption_at_589_nm_per_μm": 0, "efficiency_of_an_ideal_solar_cell_0.5_μm_thick_by_direct_absorption_percent": 0.0}, "structure": {"cell": {"a": 5.515, "b": 4.065, "c": 6.645, "beta": 104}, "sites": [["Ac", "2e", 0.1858, 0.25, 0.2997], ["C", "2e", 0.3315, 0.25, 0.8055], ["N", "2e", 0.1572, 0.25, 0.8905], ["N", "2e", 0.4996, 0.25, 0.713], ["H", "2e", 0.857, 0.25, 0.4883]], "relaxed_in": "r²SCAN", "starting_structure": "a guess, made by putting other elements into another crystal's structure, and relaxing or resizing it with learned potentials"}, "ground_state": {"method": "r²SCAN", "program": "dft", "energy_above_hull_meV_per_atom": 0, "magnetic_order": "none"}, "notes_on_the_results": {"notes": ["Every transition is moved up by 0.65 eV, which makes the least direct gap 4.64 eV, as in HSE06. The band gap in HSE06 is 4.56 eV, and without phonons nothing is absorbed between the two.", "The transition across r²SCAN's least direct gap, at a point near k = (0.5, 0.17, 0), is weak: its Kane energy 2|p|²/m is 0.76 eV, as a mean over polarisations. The first transition at that point whose mean Kane energy is 1 eV or more lies 0.93 eV higher.", "Some polarisation reaches 1 per μm at 4.64 eV, and at 5.05 eV all of them do, a spread of 0.41 eV. The first polarisation lies along b and the last at 49° from a, 90° apart.", "Up to 12 eV, the mean ε₂, smoothed by 0.1 eV, has a peak of 7.3 at 7.0 eV.", "The onsets share the error of HSE06's gap. In our tests on crystals other than halides to which it gave 4 to 6 eV, HSE06 missed 14 measured band gaps by 0.4 eV on average, nearly always too narrow, and 28 edges of absorption by as much, either way."]}, "run_times": {"this_property": ["HSE06 single point with band energies (10 atoms, 50 k-points, bands at 10 k-points): 11 s on 16 vCPUs (AMD EPYC).", "r²SCAN single point with independent-particle optics, 2 runs (10 atoms, 120 k-points): 18 s (1 k-point for the optics, 43 empty bands) and 4.6 min (56 empty bands, k·p interpolation between the k-points) on 4 vCPUs (AMD EPYC).", "Together these used 23 vCPU-minutes."]}}